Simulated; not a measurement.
{"formula": "Ba2Au3Al4Sn", "space_group": "P-4m2", "property": "Mössbauer parameters", "of": {"nucleus": "119Sn"}, "method": {"name": "r²SCAN", "program": "dft", "known_error": "In our tests its isomer shifts missed 27 measured ones by 0.12 mm/s on average, and its splittings were typically a quarter off, and too large for tin(II)."}, "notes": ["The parameters are for atoms at rest. Velocities are for the γ ray of 23.87 keV. The splitting has the sign of eQVzz, for the excited level's tabulated quadrupole moment Q of −132 mb (Stone, IAEA, INDC(NDS)-0833, 2021).", "The isomer shift is against CaSnO₃ or SnO₂, from the density at the nucleus by a straight line that is fitted to the measured shifts of 27 sites. How well it ranks similar crystals hasn't been tested.", "Spin–orbit coupling is left out, which can move the gradients at and beside Au and Sn. In our tests it moved some heavy elements' by next to nothing, and Bi's in Bi₂Se₃ by over half."], "values": {"sites": {"Sn": {"isomer_shift_mm_per_s": 2.07, "quadrupole_splitting_mm_per_s": 1.53, "Vzz_1e21_V_per_m2": -18.4, "asymmetry": 0, "Vzz_axis": "along c"}}}, "structure": {"cell": {"a": 4.636, "c": 10.889}, "sites": [["Ba", "2g", 0, 0.5, 0.2535], ["Au", "1a", 0, 0, 0], ["Au", "2g", 0, 0.5, 0.6186], ["Al", "1c", 0.5, 0.5, 0.5], ["Al", "1d", 0, 0, 0.5], ["Al", "2g", 0, 0.5, 0.8588], ["Sn", "1b", 0.5, 0.5, 0]], "relaxed_in": "r²SCAN", "starting_structure": "a calculated one from the Alexandria database"}, "ground_state": {"method": "r²SCAN", "program": "dft", "energy_above_hull_meV_per_atom": 72, "magnetic_order": "none"}, "notes_on_the_results": {"notes": ["By Löwdin's projections, Sn's valence shell holds 1.28 s and 2.75 p electrons, of which the p orbital along the axis of Vzz holds 1.00 electrons, and the two across it 0.88 each on average. These counts move charge from anions to cations, so they compare only between sites with like neighbours, and to about 0.03 electron. In our tests an imbalance of under 0.2 electron followed the gradient poorly. In a few test crystals an s electron was worth about +3.6 mm/s of shift, and a p electron −0.4."]}, "run_times": {"this_property": ["r²SCAN single point with electric field gradients (10 atoms, 1,620 k-points): 36 s on 16 vCPUs (Intel Xeon).", "r²SCAN single point with electric field gradients (10 atoms, 784 k-points): 91 s on 4 vCPUs (Intel Xeon).", "r²SCAN single point (10 atoms, 384 k-points): 41 s on 4 vCPUs (Intel Xeon).", "Together these used 18 vCPU-minutes."]}}